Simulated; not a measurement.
{"fragment": "SiHF3", "formula": "SiHF3", "face": "tetragonal MoSi₂(112)", "about": "Part of a network of reactions for the thermal atomic layer deposition of MoSi2 on itself. The slab was cut from the crystal at rev-vdW-DF2's lattice (a = 3.215, c = 7.867 Å), and is 8.3 Å thick, with its lowest 57% of atoms held and Si outermost. In rev-vdW-DF2 it had the lowest surface energy of 19 endings of 9 low-index faces that aren't polar, each in its smallest cell, at chemical potentials midway between those of the film's equilibria with its two neighbouring solids. In rev-vdW-DF2's tests of this slab with Cl, CO and an adatom, a finer k-mesh than the energies' moved an energy of adsorption by up to 0.02 eV (1.8%), a wider cell (where the site was the same) by 0.03 eV (2.3%), and more held layers by 0.09 eV (7.4%), where the percentages are of those energies' mean size. Its outer atoms shift off their symmetric places, in patterns that lie within 0.02 eV a cell of one another. The film is taken to be this form of the crystal, though it may grow in another, or be amorphous.", "method": "Plane-wave PAW DFT. rev-vdW-DF2 made the structures and vibrations, from starts that learned potentials proposed, and r²SCAN+rVV10, optB88-vdW and RPBE are single points on those structures. optB88-vdW is close kin to rev-vdW-DF2, so their agreement shows little, and RPBE has no dispersion, so it binds large fragments too weakly. A star marks what is adsorbed. Each fragment is alone in its cell on a clean face, where a film that grows is crowded and rough. Energies are electronic, with no zero-point energy unless they say so. The slab is Mo24Si60, with its lowest 48 atoms held, in a cell of 1.24 nm² by 27.5 Å, with a dipole correction. Its k-mesh is 2×2 shifted for structures and 3×3 for energies, which are extrapolated from a Gaussian smearing of 0.2 eV. Each energy had a search for lower electronic states. rev-vdW-DF2's also tested for a magnet, and the other methods have spin only where it found one. Free molecules and solids were relaxed in rev-vdW-DF2 too, in cells and meshes of their own, and each method has one cutoff for them and the slab. Atoms count as bonded within 1.22 times the sum of their covalent radii plus 0.1 Å, and hollows of different stacking aren't told apart. Wavenumbers are with the slab held still, so by the reduced mass the stretch of a bond to one of its atoms is too low, by up to about half where that atom is much the lighter.", "search": "The learned potential PET-MAD relaxed 56 starts, which were made by bringing the free molecule down onto the face, so a form that lies behind a barrier isn't among them. It then tried 32 changes to the lowest. Another learned potential relaxed 96 more starts. DFT relaxed 5 of the proposed structures.", "known_errors": ["Against 9 binding energies of H, O and small molecules on Ru, Rh and Ir, derived from measurements, the mean absolute error was 0.33 eV (29% of the mean size) in rev-vdW-DF2, 0.49 (43%) in r²SCAN+rVV10, 0.33 (29%) in optB88-vdW and 0.29 (25%) in RPBE. In rev-vdW-DF2, all of them were too strong. RPBE's error is mostly that of NH₃ and two alkanes, which it binds too weakly or not at all. In rev-vdW-DF2, 7 differences between them of over 0.2 eV (0.61 on average) were 25% off, and 100% had the right sign. So rev-vdW-DF2 missed our pass mark (0.2 eV and 25%, with differences under 50% off and 85% right in sign). Trends between faces are barely tested. No measured case had a halogen, a precursor or a large ligand, or was on Mo or a compound.", "A random 75 early fragments were searched again, about three times as hard and from another seed. In rev-vdW-DF2 that found a state over 0.1 eV lower (3% of a mean formation energy) in 6 of them, by at most 0.8 eV. The larger ones among them had had about 50 to 65 starts on PET-MAD, where later ones have 112."], "adsorption_energy_eV": {"reaction": "SiHF3(g) → SiHF3*", "rev-vdW-DF2": -0.23, "r²SCAN+rVV10": -0.26, "optB88-vdW": -0.29, "RPBE": 0.09, "range": "0.38 eV, 175% of their mean size (0.06 eV without RPBE)", "signs": "differ, but only by RPBE's"}, "formation_energy_eV": {"reaction": "3 HF(g) + SiH4(g) → SiHF3* + 3 H2(g)", "rev-vdW-DF2": -4.14, "r²SCAN+rVV10": -4.42, "optB88-vdW": -4.36, "RPBE": -3.43, "range": "0.99 eV, 24% of their mean size (0.28 eV without RPBE)", "signs": "agree"}, "desorption": {"about": "Whole, by detailed balance with an ideal gas, assuming that every collision sticks with no barrier, on 15 sites a nm². It may react sooner. The adsorbate's atoms vibrate harmonically on a rigid slab, with imaginary modes and those under 50 cm⁻¹ raised to that, which understates the entropy of what is loosely bound.", "°C": [200, 300, 400], "rev-vdW-DF2_zero_point_change_on_adsorbing_eV": 0.01, "free_energy_of_adsorption_at_10_Pa_eV": {"rev-vdW-DF2": [0.86, 1.08, 1.29], "r²SCAN+rVV10": [0.83, 1.04, 1.25], "optB88-vdW": [0.8, 1.01, 1.22]}, "log10_rate_constant_per_s": {"rev-vdW-DF2": [13.1, 13.4, 13.5], "r²SCAN+rVV10": [12.8, 13.1, 13.3], "optB88-vdW": [12.5, 12.8, 13.0], "range": [0.6, 0.6, 0.5]}, "unbound_at_this_structure_or_too_weakly_bound_for_a_rate_in": ["RPBE"]}, "in_rev-vdW-DF2": {"bonded": "no bond to the slab", "bonds_to_the_slab_Å": "none, and the nearest contact is 3.18 Å", "own_bonds_Å": {"F1–Si2": 1.59, "Si2–H3": 1.47, "Si2–F4": 1.59, "Si2–F5": 1.59}, "bader_charge_e": -0.05, "bader_charges_e": {"F1": -0.84, "Si2": 3.15, "H3": -0.65, "F4": -0.85, "F5": -0.85}, "work_function_eV": {"clean": 4.58, "with_it": 4.85}, "largest_move_of_a_slab_atom_Å": 0.04, "wavenumbers_cm-1": "15 17 21 38 43 51 285 290 397 796 799 806 936 944 2269", "poses_and_their_eV_above_it_on_the_structures_mesh": [["no bond to the slab", 0.0], ["no bond to the slab", 0.02]], "structure_Å": "F1 0.00 0.00 4.64; Si2 0.42 -0.58 3.22; H3 -0.35 0.08 2.16; F4 1.98 -0.35 3.05; F5 0.14 -2.15 3.24"}, "run_times": ["a search for a fragment's poses with the learned potential PET-MAD (89 atoms): 205 s on 16 vCPUs (AMD EPYC).", "relaxations with a learned potential, and not DFT (89 atoms): 10 s on one shared H100.", "rev-vdW-DF2 relaxation of a slab, 6 runs (84 to 89 atoms): 23 to 185 s each on 16 vCPUs (AMD EPYC).", "rev-vdW-DF2 single point on a slab, with a search for lower electronic states, 3 runs (84 to 89 atoms): 18 to 209 s each on 16 vCPUs (AMD EPYC).", "r²SCAN+rVV10 single point on a slab, with a search for lower electronic states, 2 runs (84 to 89 atoms): 105 to 123 s each on 16 vCPUs (AMD EPYC).", "optB88-vdW single point on a slab, with a search for lower electronic states, 2 runs (84 to 89 atoms): 34 to 36 s each on 16 vCPUs (AMD EPYC).", "RPBE single point on a slab, with a search for lower electronic states, 2 runs (84 to 89 atoms): 23 to 31 s each on 16 vCPUs (AMD EPYC).", "rev-vdW-DF2 force constants of an adsorbate by finite differences in the DFT code (89 atoms): 290 s on 16 vCPUs (AMD EPYC)."]}